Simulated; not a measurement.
{"formula": "C10H12CdN4O4", "space_group": "P-1", "property": "point defect", "of": {"defect": "S on O's site", "site": ["O", "2i", 0.133, 0.2934, 0.8931]}, "method": {"name": "HSE06 supercell at one k-point, with the atoms held where r²SCAN+rVV10 left them after a search in PBEsol, and corrected for its size", "program": "VASP 6.6.1, with our DFT code for the band gap and the permittivities, and pydefect 0.10.1 for the correction", "known_error": "This sort of defect wasn't checked systematically, but donors' levels deeper than 0.1 eV were 0.3 eV from measured ones on average, and anion vacancies' 0.5 eV; it binds localised holes less deeply than our study in r²SCAN, by up to 2 eV in the widest gaps."}, "notes": ["Charges from +2 to −2 were calculated, in a supercell of 93 atoms whose images lie 9.7 Å apart. There, at one mean-value k-point, away from Γ, VASP relaxed 16 defect structures with PBEsol, and then, with r²SCAN+rVV10, the best at each charge that the defect held. A relaxation stops, often at its first step in the second functional, once it is predicted to gain under 4 meV more in the first or 8 meV in the second, and that gain is counted. One that runs out of steps may have up to 50 meV left. The size correction (after Kumagai and Oba) uses a static permittivity of 3.1 to 4.7 by axis. Of two sites it is on the one that is lowest at a charge of 0, by 0.14 eV in PBEsol. Its other charges were started only there, and on another site its levels may differ.", "An electron that might trap itself beside it wasn't sought.", "The remaining notes are on the crystal's structure and ground state.", "The gap in r²SCAN+rVV10 is typically 20 to 30% too narrow, by our tests."], "caution": "Some of these results are doubtful; see the notes after them.", "structure": {"cell": {"a": 5.011, "b": 6.731, "c": 10.36, "alpha": 74.21, "beta": 84.81, "gamma": 68.72}, "sites": [["Cd", "1a", 0, 0, 0], ["C", "2i", 0.0427, 0.0159, 0.4304], ["C", "2i", 0.0324, 0.0615, 0.669], ["C", "2i", 0.2157, 0.133, 0.3636], ["C", "2i", 0.3647, 0.319, 0.9058], ["C", "2i", 0.456, 0.4723, 0.7907], ["O", "2i", 0.133, 0.2934, 0.8931], ["O", "2i", 0.4786, 0.7725, 0.9891], ["N", "2i", 0.0842, 0.0047, 0.2141], ["N", "2i", 0.2334, 0.1225, 0.2355], ["H", "2i", 0.1632, 0.1607, 0.6626], ["H", "2i", 0.3289, 0.6403, 0.7959], ["H", "2i", 0.3246, 0.2211, 0.3983], ["H", "2i", 0.3483, 0.1813, 0.1542], ["H", "2i", 0.3183, 0.5534, 0.2013], ["H", "2i", 0.5922, 0.5469, 0.3049]], "relaxed_in": "r²SCAN+rVV10", "starting_structure": "a measured one from the Crystallography Open Database"}, "values": {"stable_charges": null, "transition_levels": null}, "ground_state": {"method": "r²SCAN+rVV10", "program": "our DFT code", "energy_above_hull_meV_per_atom": 179, "magnetic_order": "none"}, "notes_on_the_results": {"notes": ["VASP then ran HSE06 on three of the defect's structures and on the perfect cell, with the atoms held. Those are the states that were stable in r²SCAN or might become so, and the hybrid hasn't tested any other charge. The valence-band top is the perfect cell's highest level, moved by r²SCAN's step from its k-point to the true top, and the gap of 4.9 eV is HSE06's by our DFT code.", "Its levels in HSE06 aren't settled, since the study in r²SCAN, with self-interaction taken out, traps a hole on it, and the hybrid binds it less than that study does, and by under 0.6 eV if at all, on a structure from that study.", "Counting from the valence-band top, the study from r²SCAN+rVV10's energies, in the same gap, has (+1/0) at 1.10 eV; (0/−1) at 4.67 eV. That study's energy at a charge of +1 isn't plain r²SCAN's, whose self-interaction tends to spread a carrier. The trapped hole's energy is taken from its orbital, as calculated in the same structure without that carrier. Not all of that study's levels are settled.", "These further numbers aren't settled. By HSE06's own states, at +1, 0 and −1, (+1/0) lies 0.07 eV above the valence-band top.", "The remaining notes are on the crystal's structure and ground state.", "Its volume ends 7% smaller and its cell's b ends 7% shorter than in the measured structure from which it began. The calculation leaves out thermal and zero-point expansion."]}, "run_times": {"this_property": ["Our DFT code, r²SCAN single point (31 atoms, 30 k-points): 12 s on 4 vCPUs (AMD EPYC).", "Our DFT code, r²SCAN single point (31 atoms, 144 k-points): 13 s on 16 vCPUs (AMD EPYC).", "Our DFT code, r²SCAN single point with band energies, 2 runs (31 atoms, 30 k-points): 7 s (bands at 29 k-points) and 16 s (bands at 129 k-points) on 16 vCPUs (AMD EPYC).", "Our DFT code, HSE06 single point with band energies (31 atoms, 24 k-points, bands at 1 k-point): 2.2 min on 16 vCPUs (Intel Xeon).", "Our DFT code, r²SCAN single point with band energies (31 atoms, 72 k-points, bands at 4 k-points): 10 s on 16 vCPUs (Intel Xeon).", "Our DFT code, r²SCAN DFPT Γ-point phonons, permittivity and Born charges with their ground state (31 atoms, 30 k-points, further k-points of its own for the field's response): 81 s on 16 vCPUs (Intel Xeon).", "pydefect, finite-size charge corrections, 40 runs: 2 to 10 s each on 4 vCPUs, summing to 2.9 min.", "Its runs, timed or not, include those on the perfect crystal, and the semilocal search for the defect's structures."]}}